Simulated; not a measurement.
{"formula": "CaGe3Br8", "space_group": "R-3m", "property": "refractive index and optical absorption", "method": {"name": "r²SCAN+rVV10 by independent particles, moved to HSE06's gap, without excitons, local fields, phonons or spin–orbit coupling", "program": "dft", "known_error": "In our tests on 54 crystals with direct gaps over 1.2 eV, it missed the refractive index measured below the gap by 3% on average, while Abbe numbers were about a quarter too high, and absorption near the edge was often only half the measured."}, "notes": ["Local fields would lower the index and the absorption most for light polarised perpendicular to its layers. In our tests on four layered semiconductors, that index less the one within the layers was 0.2 to 0.6 too high, so a large birefringence may be half the real one, and a small one many times too small or of the wrong sign.", "The onsets share the error of HSE06's gap. In our tests on 31 oxides and halides of Zn, Cd, Ga, In, Ge, Sn or Sb, HSE06's gap was nearly always narrower than the measured one, by 0.55 eV on average.", "Coordinates of k are in the reciprocal axes of the conventional cell.", "The remaining notes are on the crystal's structure and ground state.", "The gap of a halide in r²SCAN+rVV10 is typically 25 to 35% too narrow, by our tests."], "structure": {"cell": {"a": 8.112, "c": 18.955}, "sites": [["Ca", "3a", 0, 0, 0], ["Ge", "9e", 0.5, 0, 0], ["Br", "6c", 0, 0, 0.2493], ["Br", "18h", 0.1634, 0.8366, 0.5827]], "relaxed_in": "r²SCAN+rVV10", "starting_structure": "a calculated one from the Alexandria database"}, "values": {"refractive_index_at_long_wavelengths": 2.25, "electronic_permittivity": 5.08, "refractive_index_at_589_nm": 2.38, "refractive_index_at_589_nm_by_polarisation": {"across c": 2.41, "along c": 2.31}, "birefringence_at_long_wavelengths": 0.083, "birefringence_at_589_nm": 0.098, "abbe_number": 14, "onset_of_direct_absorption_at_1_per_μm_eV": 3.46, "onset_above_band_gap_eV": 0.32, "onset_of_direct_absorption_at_10_per_μm_eV": 3.81, "direct_absorption_at_589_nm_per_μm": 0, "efficiency_of_an_ideal_solar_cell_0.5_μm_thick_by_direct_absorption_percent": 1.3}, "ground_state": {"method": "r²SCAN+rVV10", "program": "dft", "energy_above_hull_meV_per_atom": 14, "magnetic_order": "none"}, "notes_on_the_results": {"notes": ["Every transition is moved up by 0.54 eV, which makes the least direct gap 3.38 eV, as in HSE06. The band gap in HSE06 is 3.14 eV, and without phonons nothing is absorbed between the two.", "The transition across r²SCAN+rVV10's least direct gap, at the zone-boundary point k = (0, 0, 1.5), is weak: its Kane energy 2|p|²/m is 0.94 eV, as a mean over polarisations (0.00 across c and 2.8 along c). The first transition at that point whose mean Kane energy is 1 eV or more lies 1.23 eV higher.", "Some polarisation reaches 1 per μm at 3.39 eV, and at 3.72 eV all of them do, a spread of 0.33 eV. By axis, it is first reached at 3.72 eV across c and 3.39 eV along c.", "Up to 10 eV, the mean ε₂, smoothed by 0.1 eV, has peaks of 11 at 4.9 eV, 11 at 6.2 eV and 3.3 at 8.7 eV.", "Sunlight (AM1.5G) offers 1.2 mA/cm² above the band gap of 3.14 eV, of which a film 500 nm thick on a mirror, with no reflection at its front, absorbs 0.5 by direct transitions. With only the radiative loss of a perfect absorber with that gap, a film's efficiency would be 1.3%.", "The remaining notes are on the crystal's structure and ground state.", "The crystal's relaxation began in space group C2/m with 12 atoms in the primitive cell, and ended within 0.03 Å of the higher symmetry of space group R-3m."]}, "run_times": {"this_property": ["HSE06 single point with band energies (12 atoms, 3×3×3 k-mesh, bands at 5 k-points): 21 s on 16 vCPUs (Intel Xeon).", "r²SCAN+rVV10 single point with independent-particle optics (12 atoms, 48 k-points, 12-point k-mesh for the optics, 123 bands, k·p interpolation between the k-points): 95 s on 4 vCPUs (Intel Xeon).", "r²SCAN+rVV10 single point with independent-particle optics (12 atoms, 48 k-points, 1 k-point for the optics, 32 empty bands): 42 s on 4 vCPUs (Intel Xeon).", "Together these used 15 vCPU-minutes."]}}